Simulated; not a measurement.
{"step": "HCOOH* → CHOH* + O*", "covered_by": "(Cp)*, 4 in the cell, or 2.4 a nm²", "abbreviations": {"Cp": "cyclopentadienyl, C5H5"}, "face": "Mo(321)", "about": "Part of a network of reactions for the thermal atomic layer deposition of Mo on itself. The slab was cut from the crystal at rev-vdW-DF2's lattice (a = 3.149 Å), and is 8.2 Å thick, with its lowest 45% of atoms held. It has narrow (110) terraces, between close-packed steps. In rev-vdW-DF2's tests of this slab with Cl, CO and an adatom, a finer k-mesh than the energies' moved an energy of adsorption by up to 0.02 eV (0.9%), a wider cell (where the site was the same) by 0.010 eV (0.5%), and more held layers by 0.007 eV (0.4%), where the percentages are of those energies' mean size.", "method": "Plane-wave PAW DFT in our DFT code. rev-vdW-DF2 made the structures and vibrations, from starts that learned potentials proposed, and r²SCAN+rVV10, optB88-vdW and RPBE are single points on those structures. optB88-vdW is close kin to rev-vdW-DF2, so their agreement shows little. RPBE has no dispersion, so it binds large fragments too weakly, to the slab and to each other. A star marks what is adsorbed. Energies are electronic, with no zero-point energy unless they say so. PET-MAD ran with D3 dispersion. The slab is Mo99, with its lowest 45 atoms held, in a cell of 1.67 nm² by 25 Å, with a dipole correction. Its k-mesh is 2×2 shifted for structures and 2×2 shifted for energies, which are extrapolated from a Gaussian smearing of 0.2 eV. Each energy had a search for lower electronic states. rev-vdW-DF2's also tested for a magnet, and the other methods have spin only where it found one. In a bond or a structure the slab's atoms are marked (s) and the layer's (l), and z is from the slab's highest atom under the layer alone. Atoms count as bonded within 1.22 times the sum of their covalent radii plus 0.1 Å, and hollows of different stacking aren't told apart. Wavenumbers are with the slab held still, so by the reduced mass the stretch of a bond to one of its atoms is too low, by up to about half where that atom is much the lighter. The layer is held still too, so the stretch of a heavy atom's bond to one of its light atoms can be several times too low. The layer's copies are spectators, and whatever the equation names is added to them. Every structure has that same count, which stay whole on the slab but are arranged anew, and its energy is taken against the layer alone, as its own search arranged it, which needn't be the lowest way. What is added can squeeze the spectators into the rest of a small cell, which can cost more than on a wide face at this coverage. Only a metal atom that is added, bare or in a complex, may bond to spectators, and not if one of its ligands is their like. Any other bond to one counts as another species, and so as another step. Whether such a layer would form, or last at a process's temperature, isn't tested here. Each reactant and product is at its lowest found, in a cell of its own with the whole layer.", "the_layer_alone_in_rev-vdW-DF2": {"copies_by_their_bonds": {"C to 1 Mo; C to 2 Mo (×4)": 2, "C to 1 Mo (×4); C to 2 Mo": 2}}, "search": "The learned potential PET-MAD began 18 scans and 40 guesses with the bonds half made, tried tops in 64 further arrangements of the spectators, and refined the lowest. DFT tried 4 of its lowest paths, and a lower one may exist. Moves between sites, of the spectators too, are taken to be faster than the step.", "known_errors": ["Against 15 barriers of small molecules on Ru, Rh, Ir and NiAl, derived from measurements (three are those of functionals that match molecular beams, one of them RPBE), the mean absolute error was 0.41 eV (46% of the mean size) in rev-vdW-DF2, 0.50 (55%) in r²SCAN+rVV10, 0.35 (39%) in optB88-vdW and 0.16 (18%) in RPBE. On average rev-vdW-DF2 put the 7 from the gas 0.56 eV (77%) too low, the 5 splittings on the surface 0.29 eV (31%) too low and the 3 recombinations 0.28 eV (22%) too high. In rev-vdW-DF2, 29 differences between them of over 0.2 eV (0.87 on average) were 58% off, and 86% had the right sign. So rev-vdW-DF2 missed our pass mark (0.2 eV and 25%, with differences under 50% off and 85% right in sign). RPBE met it. Trends between faces are barely tested. No measured case had a halogen, a precursor or a large ligand, or was on Mo or a silicide.", "That check is of clean faces. Among spectators only two values were checked, water's binding among O on Ru and CO's barrier to burning among O on Rh (with 0.44 of a layer, against the measured 0.5), and the mean absolute error was 0.18 eV (20% of the mean size) in rev-vdW-DF2, 0.33 (37%) in r²SCAN+rVV10, 0.18 (21%) in optB88-vdW and 0.27 (30%) in RPBE. These are too few for a pass.", "A lower arrangement may exist. A fragment that is no step's reactant has seldom had such a start.", "Of 161 random states and tops on covered faces, a search twice as long from another seed found one lower by over 0.1 eV for 29 (18%), by 1.12 eV at most, and only a higher one for 25. It found one for 1 of the 2 that had none.", "In 14 random cases with no spin in the narrower cells, VASP's r²SCAN+rVV10 gave the saddles' heights over their two ends within 0.008 eV of this program's on average (1.0% of their mean size), and 0.04 eV at worst."], "outcome": "The top is a saddle that was converged on DFT's forces, with a negative curvature along its mode. DFT relaxations from its two sides gave the structures before and after it. Those could stop at 0.05 eV/Å, so either may be a shelf and no true minimum.", "top_above_the_reactants_eV": {"covered": {"rev-vdW-DF2": 0.21, "r²SCAN+rVV10": 0.3, "optB88-vdW": 0.2}, "clean": {"rev-vdW-DF2": 0.4, "r²SCAN+rVV10": 0.44, "optB88-vdW": 0.39, "RPBE": 0.89}}, "top_above_the_free_molecule_eV": {"covered": {"rev-vdW-DF2": -1.43, "r²SCAN+rVV10": -1.65, "optB88-vdW": -1.53, "RPBE": -0.19, "range": "1.46 eV, 122% of their mean size (0.22 eV without RPBE)", "signs": "agree"}, "clean": {"rev-vdW-DF2": -1.36, "r²SCAN+rVV10": -1.6, "optB88-vdW": -1.37, "RPBE": -0.18}}, "top_above_the_products_eV": {"covered": {"rev-vdW-DF2": 1.35, "r²SCAN+rVV10": 1.49, "optB88-vdW": 1.31, "RPBE": 1.3, "range": "0.19 eV, 14% of their mean size (0.18 eV without RPBE)"}, "clean": {"rev-vdW-DF2": 1.51, "r²SCAN+rVV10": 1.57, "optB88-vdW": 1.49, "RPBE": 1.65}}, "reaction_energy_eV": {"covered": {"rev-vdW-DF2": -1.15, "r²SCAN+rVV10": -1.19, "optB88-vdW": -1.11, "signs": "agree"}, "clean": {"rev-vdW-DF2": -1.11, "r²SCAN+rVV10": -1.12, "optB88-vdW": -1.1, "RPBE": -0.76}}, "rise_of_the_top_from_the_clean_face_eV": {"rev-vdW-DF2": -0.06, "r²SCAN+rVV10": -0.04, "optB88-vdW": -0.17, "RPBE": -0.01, "range": "0.16 eV, of values near zero (0.13 eV without RPBE)", "signs": "too near zero to tell"}, "rates": {"about": "By transition-state theory, at kT/h over the highest in free energy of the top and the two sides, with no tunnelling, diffusion or count of equivalent paths. Where two fragments meet, a constant is per site, and is to be multiplied by both coverages. The adsorbate's atoms vibrate harmonically on a rigid slab, with imaginary modes and those under 50 cm⁻¹ raised to that, which understates the entropy of what is loosely bound. They leave out the layer's own vibrations and the entropy of its arrangements.", "°C": [200, 300, 400], "forward": {"rev-vdW-DF2_zero_point_change_to_the_top_eV": -0.02, "rev-vdW-DF2_prefactor_over_the_top_at_300_°C_per_s": "9.1e+12", "log10_rate_constant_per_s": {"rev-vdW-DF2": [10.9, 11.3, 11.6], "r²SCAN+rVV10": [9.9, 10.4, 10.8], "optB88-vdW": [10.9, 11.3, 11.6], "RPBE": [10.7, 11.1, 11.4], "range": [1.0, 0.9, 0.8], "range_without_RPBE": [1.0, 0.9, 0.8]}}, "backward": {"rev-vdW-DF2_zero_point_change_to_the_top_eV": 0.05, "rev-vdW-DF2_prefactor_over_the_top_at_300_°C_per_s": "5.4e+12", "log10_rate_constant_per_s": {"rev-vdW-DF2": [-2.2, 0.4, 2.2], "r²SCAN+rVV10": [-3.7, -0.8, 1.2], "optB88-vdW": [-1.8, 0.8, 2.5], "RPBE": [-1.7, 0.8, 2.6], "range": [2.0, 1.6, 1.4], "range_without_RPBE": [1.9, 1.6, 1.3]}}, "from_the_gas": {"about": "Of an ideal gas that is trapped at every collision, and then either leaves or takes this step, on 15 sites a nm². It assumes a free way to where the path begins, which may be a ready hole in the layer, so the real chance may be orders of magnitude lower.", "collisions_per_site_and_s_at_10_Pa": [12000.0, 11000.0, 10000.0], "log10_chance_per_collision_if_the_way_in_is_free": {"rev-vdW-DF2": [0.0, 0.0, 0.0], "r²SCAN+rVV10": [0.0, 0.0, 0.0], "optB88-vdW": [0.0, 0.0, 0.0], "RPBE": [-2.8, -3.1, -3.2], "range": [2.8, 3.1, 3.2], "range_without_RPBE": [0.0, 0.0, 0.0]}}}, "in_rev-vdW-DF2": {"apart": {"HCOOH*": "O to 2 Mo; C to 2 Mo; O to 1 Mo", "CHOH*": "C to 3 Mo; O to 1 Mo", "O*": "O to 3 Mo"}, "along_the_path": {"before": {"eV_against_the_top_on_the_structures_mesh": -0.04, "parting_O1–C2_Å": 1.53, "bonded": "O to 3 Mo; C to 1 Mo"}, "top": {"eV_against_the_top_on_the_structures_mesh": 0.0, "parting_O1–C2_Å": 1.77, "bonded": "O to 3 Mo; C to 1 Mo"}, "after": {"eV_against_the_top_on_the_structures_mesh": -0.21, "parting_O1–C2_Å": 2.39, "bonded": "O to 3 Mo; C to 1 Mo"}}, "at_the_top": {"bonds_to_the_slab_Å": {"O1–Mo(s)": [2.06, 2.13, 2.15], "C2–Mo(s)": [2.21]}, "own_bonds_Å": {"O1–C2": 1.77, "C2–H3": 1.1, "C2–O4": 1.36, "O4–H5": 1.0}, "bader_charge_e": -1.16, "bader_charges_e": {"O1": -1.04, "C2": 0.47, "H3": 0.01, "O4": -1.11, "H5": 0.51}, "work_function_eV": {"the_layer_alone": 3.46, "with_it": 3.57}, "wavenumbers_cm-1": "282i 104 202 219 349 396 462 511 594 1064 1072 1163 1366 2899 3173", "to_the_nearest_spectators_Å": ["H3–H(l) 2.36", "H5–H(l) 2.45", "C2–C(l) 2.84"], "structure_Å": "O1 0.00 0.00 0.01; C2 0.14 -1.41 1.06; H3 0.88 -0.95 1.73; O4 -1.06 -1.39 1.72; H5 -1.72 -1.83 1.11; Mo(s) 0.42 -1.22 -1.71; Mo(s) -1.72 0.46 -1.02; Mo(s) 0.79 1.71 -0.99; Mo(s) 0.57 -3.26 -0.08; H(l) 3.01 0.03 2.01; H(l) -2.72 -3.96 1.79; C(l) 1.01 -3.96 1.97"}}, "notes": ["Some of the clean face's values are from a cell of another width."], "doubts": ["The barrier to getting through the layer from the gas has no estimate here, and may be what limits this step."], "run_times": ["a search for a fragment's layers with the learned potential PET-MAD (189 atoms): 6,942 s on 16 vCPUs (AMD EPYC).", "anneals by molecular dynamics, and relaxations with a learned potential, and not DFT (139 atoms): 116 s on one shared H100.", "relaxations with a learned potential, and not DFT (139 atoms): 2 s on one shared H100.", "rev-vdW-DF2 relaxation of a slab in our DFT code, 4 runs (139 atoms): 289 to 945 s each on 16 vCPUs (AMD EPYC).", "rev-vdW-DF2 single point on a slab in our DFT code, with a search for lower electronic states, 4 runs (139 to 144 atoms): 64 to 718 s each on 16 vCPUs (AMD EPYC).", "a search for a fragment's poses with the learned potential PET-MAD (104 atoms): 499 s on 16 vCPUs (Intel Xeon).", "a search for a step's saddles with the learned potential PET-MAD, 2 runs (104 to 144 atoms): 626 to 3,044 s each on 16 vCPUs (AMD EPYC).", "a search for a fragment's poses among spectators with the learned potential PET-MAD (144 atoms): 600 s on 16 vCPUs (Intel Xeon).", "rev-vdW-DF2 search for a saddle and its ends in our DFT code, with the learned potential PET-MAD choosing the steps (144 atoms): 2,778 s on 16 vCPUs (AMD EPYC).", "r²SCAN+rVV10 single point on a slab in our DFT code, with a search for lower electronic states, 2 runs (139 to 144 atoms): 346 to 361 s each on 16 vCPUs (AMD EPYC).", "optB88-vdW single point on a slab in our DFT code, with a search for lower electronic states, 2 runs (139 to 144 atoms): 95 to 99 s each on 16 vCPUs (Intel Xeon).", "RPBE single point on a slab in our DFT code, with a search for lower electronic states, 2 runs (139 to 144 atoms): 53 to 71 s each on 16 vCPUs (AMD EPYC).", "rev-vdW-DF2 force constants of an adsorbate by finite differences in our DFT code (144 atoms): 1,430 s on 16 vCPUs (Intel Xeon)."]}